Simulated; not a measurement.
{"formula": "Mn3Fe5", "space_group": "Pmm2", "property": "relaxed structure and formation energy", "method": {"name": "r²SCAN", "program": "dft", "known_error": "On magnetic metals in our tests, it missed measured formation enthalpies by 0.08 eV per atom and volumes by 2% on average. Its competing phases and elements may have used one too. Put on one zero, their energies agreed within 0.13 meV per atom in nine of ten, but about one magnetic run in fifty ended in another state."}, "notes": ["A learned potential took the relaxation's first steps, and DFT finished it. No distortion of lower symmetry was looked for, except any that an order of spins or orbitals brings, so the crystal may be unstable against one.", "The hull is built from a list of measured and predicted phases of these elements, in the same method. Most of those were relaxed by a learned potential and then loosely by DFT, which in a few left the potential's cell as it was.", "In our tests the cohesive energies of 22 transition metals missed by 0.4 eV per atom on average, and a compound carries its elements' errors in proportion.", "The states at the Fermi level are averaged over about 0.1 eV.", "A label such as Mn1 counts that element's sites, in the structure's order.", "The formation energy is relative to antiferromagnetic δ-Mn (lower in r²SCAN than its usual form) and ferromagnetic bcc Fe.", "Our list of phases has no other structure of this formula, so none was compared.", "r²SCAN puts the magnetic metals Cr, Fe and Co too low in energy beside many of their compounds, so one that has been made can seem unstable, most of all where that element is among its competing phases. In our tests, the formation energies of CoSb, Co₂P, Zr₂Co, HfCo₂, FeGe, FeSi and Cr₃Si lay about 0.1 to 0.2 eV per atom above measured ones, but those of Pt's alloys with Cr or Fe (CrPt₃, FePt, FePt₃ and Fe₃Pt) lay about as far below.", "r²SCAN can give a metal moments that are too large, or that the real one lacks, and can choose the wrong order.", "r²SCAN's large moments on Mn made several metals' volumes over 5% too large in our tests."], "caution": "Some of these results are doubtful; see the notes after them.", "structure": {"cell": {"a": 2.932, "b": 4.103, "c": 8.209}, "sites": [["Mn", "1a", 0, 0, 0], ["Mn", "1b", 0, 0.5, 0.2586], ["Mn", "1c", 0.5, 0, 0.2472], ["Fe", "1a", 0, 0, 0.5087], ["Fe", "1b", 0, 0.5, 0.7579], ["Fe", "1c", 0.5, 0, 0.7459], ["Fe", "1d", 0.5, 0.5, 0.5105], ["Fe", "1d", 0.5, 0.5, 0.9948]], "relaxed_in": "r²SCAN", "before_relaxation": {"source": "a calculated one from the Alexandria database", "space_group": "Pmm2", "cell": {"a": 2.463, "b": 3.953, "c": 8.63}, "sites": [["Mn", "1a", 0, 0, 0], ["Mn", "1b", 0, 0.5, 0.1642], ["Mn", "1c", 0.5, 0, 0.2521], ["Fe", "1a", 0, 0, 0.4989], ["Fe", "1b", 0, 0.5, 0.6655], ["Fe", "1c", 0.5, 0, 0.749], ["Fe", "1d", 0.5, 0.5, 0.4159], ["Fe", "1d", 0.5, 0.5, 0.9145]]}}, "values": {"formation_energy_eV_per_atom": 0.064, "energy_above_hull_meV_per_atom": 64, "cohesive_energy_eV_per_atom": 4.06, "band_gap_eV": 0.0, "states_at_fermi_level_per_eV_per_atom": 0.76, "unenhanced_sommerfeld_coefficient_mJ_per_K2_per_mol_of_atoms": 1.8, "density_g_per_cm3": 7.47, "volume_Å3_per_atom": 12.34, "magnetic_order": "antiferromagnetic", "kind_of_order_is_decided_in_this_method": true, "net_moment_μB_per_formula_unit": 0.0, "dimensions_of_bonding": 3, "is_polar": true, "nearest_neighbours_Å": {"Fe–Fe": 2.44, "Mn–Mn": 2.5}, "neighbours": {"Mn1": "6 Mn (2 at 2.50, 2 at 2.93 and 2 at 2.95 Å) and 8 Fe (4 at 2.52, 2 at 2.55 and 2 at 2.86 Å)", "Mn2": "8 Mn (4 at 2.52, 2 at 2.93 and 2 at 2.95 Å) and 6 Fe (2 at 2.53, 2 at 2.61 and 2 at 2.90 Å)", "Mn3": "8 Mn (2 at 2.50, 4 at 2.52 and 2 at 2.93 Å) and 6 Fe (2 at 2.60, 2 at 2.92 and 2 at 2.98 Å)", "Fe1": "10 Fe (6 at 2.44 to 2.52 and 4 at 2.90 to 2.93 Å) and 4 Mn (2 at 2.60 and 2 at 2.90 Å)", "Fe2": "12 Fe (8 at 2.44 to 2.52 and 4 at 2.90 to 2.93 Å) and 2 Mn at 2.86 Å", "Fe3": "12 Fe at 2.44 to 2.93 Å and 2 Mn at 2.55 Å", "Fe4": "10 Fe at 2.50 to 2.93 Å and 4 Mn (2 at 2.53 and 2 at 2.98 Å)", "Fe5": "6 Fe (2 at 2.44, 2 at 2.90 and 2 at 2.93 Å) and 8 Mn (4 at 2.52, 2 at 2.61 and 2 at 2.92 Å)"}, "lowest_mixture_of_other_formulas": [{"formula": "Fe", "share_of_atoms": 0.625}, {"formula": "Mn", "share_of_atoms": 0.375}], "energy_above_that_mixture_meV_per_atom": 64}, "notes_on_the_results": {"notes": ["The crystal's relaxation moved far from the starting structure."]}, "run_times": {"relaxation_and_ground_state": ["The learned potential PET-OMat, first guess at the structure, which DFT may not use (8 atoms): 13 s on 4 vCPUs (AMD EPYC).", "r²SCAN single point (8 atoms, 112 k-points, spin-polarised): 3.5 min on 4 vCPUs (AMD EPYC).", "r²SCAN single point, 3 runs (spin-polarised, light settings): from 45 s (16 atoms, 224 k-points) to 2.9 min (8 atoms, 480 k-points) on 16 vCPUs (AMD EPYC), summing to 5.2 min.", "r²SCAN relaxation, 15 runs (spin-polarised): from 15 s (8 atoms, 378 k-points, 4 steps) to 88 s (8 atoms, 462 k-points, 22 steps) on 16 vCPUs (AMD EPYC), summing to 11 min.", "r²SCAN single point, 44 runs (8 atoms, spin-polarised, light settings): from 24 s to 52 s (both of those: 448 k-points) on 4 vCPUs (AMD EPYC), summing to 27 min.", "r²SCAN single point, 26 runs (spin-polarised): from 12 s (16 atoms, 220 k-points, light settings) to 56 s (16 atoms, 416 k-points) on 16 vCPUs (AMD EPYC), summing to 8.8 min.", "r²SCAN single point, with its SCF unconverged, 2 runs (8 atoms, 480 k-points, spin-polarised, light settings): 7.7 to 8.3 min each on 4 vCPUs (AMD EPYC).", "r²SCAN single point with band energies (16 atoms, 416 k-points, bands at 216 k-points, spin-polarised): 82 s on 16 vCPUs (AMD EPYC).", "Together these used 10 vCPU-hours."]}}